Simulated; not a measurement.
{"formula": "LaMg2Pd2Sn2", "space_group": "R-3m", "property": "plasma frequency and Fermi velocity", "method": {"name": "r²SCAN", "program": "The DFT code and BoltzTraP2 26.3.1", "known_error": "In our tests on 28 metals, its plasma frequencies missed the measured ones by 13% in the median and were mostly too high, most of all in the magnets Fe and FeSn, at 1.7 and 2.6 times the measured."}, "notes": ["BoltzTraP2 interpolated the bands from 144 irreducible k-points. The sums over the Fermi surface are at 300 K, without spin–orbit coupling. The plasma frequency is Drude's, unscreened. All electrons are taken to have one mean free path λ, which isn't calculated. Correlations that make electrons heavier are left out."], "values": {"plasma_frequency_eV": 4.35, "rms_fermi_velocity_1e5_m_per_s": 6.01, "resistivity_times_mean_free_path_1e-16_ohm_m2": 16.3, "lowest_plasma_frequency_eV": 3.66, "highest_plasma_frequency_eV": 4.66, "resistivity_times_mean_free_path_along_best_axis_1e-16_ohm_m2": 14.1, "resistivity_times_mean_free_path_along_worst_axis_1e-16_ohm_m2": 23.8}, "structure": {"cell": {"a": 4.558, "c": 25.698}, "sites": [["La", "3a", 0, 0, 0], ["Mg", "6c", 0, 0, 0.1383], ["Pd", "6c", 0, 0, 0.4386], ["Sn", "6c", 0, 0, 0.2551]], "relaxed_in": "r²SCAN", "starting_structure": "a calculated one from the Alexandria database"}, "ground_state": {"method": "r²SCAN", "program": "dft", "energy_above_hull_meV_per_atom": 39, "magnetic_order": "none"}, "notes_on_the_results": {"notes": ["The plasma frequency is 4.66 eV in the ab plane and 3.66 along c, with a root mean square of 4.35. On their own k-mesh, these sums have 0.44 states per eV and atom at the Fermi level.", "The resistivity times λ is 14.1 × 10⁻¹⁶ Ω m² in the ab plane and 23.8 along c, with a harmonic mean of 16.3."]}, "run_times": {"this_property": ["r²SCAN single point with band energies, 2 runs (7 atoms, 338 k-points): 15 s (bands at 58 k-points) and 20 s (bands at 144 k-points) on 4 vCPUs (AMD EPYC).", "r²SCAN single point with band energies (7 atoms, 338 k-points, bands at 320 k-points): 14 s on 16 vCPUs (AMD EPYC).", "BoltzTraP2, band interpolation and Boltzmann transport, 2 runs (7 atoms, 6 bands): 6 s (58 irreducible k-points) and 6 s (144 irreducible k-points) on 4 vCPUs (AMD EPYC).", "Together these used 6.9 vCPU-minutes."]}}